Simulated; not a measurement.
{"formula": "BaSrAg2H6", "space_group": "C2/c", "property": "effective masses", "method": {"name": "r²SCAN without spin–orbit coupling or phonons, as the bare bands' conductivity masses, averaged over each edge's carriers at 300 K", "program": "The DFT code and BoltzTraP2 26.3.1", "known_error": "In our tests against HSE06 with spin–orbit coupling, r²SCAN's mean masses were 8% off for the electrons of 12 semiconductors and 13% off for the holes of nine, which were mostly too light."}, "notes": ["A carrier's mass is the harmonic mean over directions.", "The distance to the next band is the least at one k-point, among the states within 0.1 eV of the edge.", "Coordinates of k are in the reciprocal axes of the conventional cell."], "values": {"electron_mass_mₑ": 0.58, "electron_masses_by_direction_mₑ": {"along b": 0.39, "at 18° from [101]": 0.59, "at 2° from [10−1]": 1.2}, "electron_density_of_states_mass_mₑ": 1.1, "effective_density_of_conduction_states_at_300_K_per_cm3": 2.8e+19, "conduction_bottom_at": "zone-boundary point k = (0.5, 0.5, −0.5)", "distance_to_the_next_conduction_band_eV": 0.74, "hole_mass_mₑ": 0.43, "hole_masses_by_direction_mₑ": {"at 7° from the normal to the bc plane": 0.2, "at 7° from c": 0.54, "along b": 4.5}, "hole_density_of_states_mass_mₑ": 0.7, "effective_density_of_valence_states_at_300_K_per_cm3": 1.5e+19, "valence_top_at": "Γ", "distance_to_the_next_valence_band_eV": 0.93}, "structure": {"cell": {"a": 9.006, "b": 10.522, "c": 6.92, "beta": 109.18}, "sites": [["Ba", "4e", 0, 0.1681, 0.25], ["Sr", "4e", 0, 0.5766, 0.25], ["Ag", "8f", 0.1991, 0.1353, 0.8319], ["H", "8f", 0.075, 0.3848, 0.1124], ["H", "8f", 0.1691, 0.2572, 0.6524], ["H", "8f", 0.1742, 0.0323, 0.0169]], "relaxed_in": "r²SCAN", "starting_structure": "a calculated one from the Alexandria database"}, "ground_state": {"method": "r²SCAN", "program": "dft", "energy_above_hull_meV_per_atom": 62, "magnetic_order": "none"}, "notes_on_the_results": {"notes": ["The remaining notes are on the crystal's structure and ground state.", "At its size, the gap in r²SCAN is typically 20 to 40% too narrow, by our tests, and can be under half the real one."]}, "run_times": {"this_property": ["r²SCAN single point with band energies, 6 runs (20 atoms, 80 k-points): from 10 s (bands at 52 k-points) to 36 s (bands at 320 k-points) on 16 vCPUs (Intel Xeon), summing to 2.3 min.", "BoltzTraP2, band interpolation and Boltzmann transport (20 atoms, 3 bands, 814 irreducible k-points): 22 s on 4 vCPUs (Intel Xeon).", "Together these used 39 vCPU-minutes."]}}